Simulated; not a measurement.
{"formula": "La2Rh3ZnGe4", "space_group": "P-4m2", "property": "relaxed structure and formation energy", "method": {"name": "r²SCAN", "program": "dft", "known_error": "On alloys and other crystals with few anions or none in our tests, it missed measured formation enthalpies by 0.05 eV per atom and volumes by 1.5% on average. Its competing phases and elements may have used any of our builds. Put on one zero, their energies agreed within 0.13 meV per atom in nine of ten, but about one magnetic run in fifty ended in another state."}, "notes": ["A learned potential took the relaxation's first steps, and DFT finished it. No distortion of lower symmetry was looked for, except any that an order of spins or orbitals brings, so the crystal may be unstable against one.", "The hull is built from a list of measured and predicted phases of these elements, in the same method. Most of those were relaxed by a learned potential and then loosely by DFT, which in a few left the potential's cell as it was.", "In our tests the cohesive energies of 22 transition metals missed by 0.4 eV per atom on average, and a compound carries its elements' errors in proportion.", "The states at the Fermi level are averaged over about 0.1 eV.", "A label such as Rh1 counts that element's sites, in the structure's order.", "The formation energy is relative to double hcp La, fcc Rh, hcp Zn and diamond Ge.", "Our list of phases has no other structure of this formula, so none was compared."], "values": {"formation_energy_eV_per_atom": -0.826, "energy_above_hull_meV_per_atom": 45, "cohesive_energy_eV_per_atom": 4.94, "band_gap_eV": 0.0, "states_at_fermi_level_per_eV_per_atom": 0.54, "unenhanced_sommerfeld_coefficient_mJ_per_K2_per_mol_of_atoms": 1.28, "density_g_per_cm3": 8.27, "volume_Å3_per_atom": 18.91, "magnetic_order": "none", "dimensions_of_bonding": 3, "is_polar": false, "nearest_neighbours_Å": {"Rh–Ge": 2.46, "Zn–Ge": 2.56, "La–Ge": 3.28}, "neighbours": {"La": "8 Ge (4 at 3.28 and 4 at 3.30 Å), 6 Rh (4 at 3.31 and 2 at 3.36 Å) and 2 Zn at 3.36 Å", "Rh1": "4 Ge at 2.56 Å, 4 Zn at 3.05 Å and 4 La at 3.36 Å", "Rh2": "5 Ge (1 at 2.46 and 4 at 2.48 Å) and 4 La at 3.31 Å", "Zn": "4 Ge at 2.56 Å, 4 Rh at 3.05 Å and 4 La at 3.36 Å", "Ge1 and Ge2": "4 Rh at 2.48 Å, 4 Ge at 3.05 Å and 4 La at 3.30 Å", "Ge3": "3 Rh (1 at 2.46 and 2 at 2.56 Å), 2 Zn at 2.56 Å and 4 La at 3.28 Å"}, "shortest_distances_of_other_pairs_Å": {"Rh–Rh": 3.91}, "lowest_mixture_of_other_formulas": [{"formula": "LaRhGe2", "space_group": "Cmcm", "share_of_atoms": 0.533, "formation_energy_eV_per_atom": -0.931, "structure_is_from": "the Materials Project"}, {"formula": "LaRh2Ge2", "space_group": "I4/mmm", "share_of_atoms": 0.333, "formation_energy_eV_per_atom": -0.967, "structure_is_from": "the Materials Project"}, {"formula": "RhZn3", "space_group": "I4/mmm", "share_of_atoms": 0.133, "formation_energy_eV_per_atom": -0.386, "structure_is_from": "Alexandria"}], "energy_above_that_mixture_meV_per_atom": 45}, "structure": {"cell": {"a": 4.319, "c": 10.136}, "sites": [["La", "2g", 0, 0.5, 0.2544], ["Rh", "1a", 0, 0, 0], ["Rh", "2g", 0, 0.5, 0.6206], ["Zn", "1b", 0.5, 0.5, 0], ["Ge", "1c", 0.5, 0.5, 0.5], ["Ge", "1d", 0, 0, 0.5], ["Ge", "2g", 0, 0.5, 0.8637]], "relaxed_in": "r²SCAN", "before_relaxation": {"source": "a calculated one from the Alexandria database", "space_group": "P-4m2", "cell": {"a": 4.337, "c": 10.222}, "sites": [["La", "2g", 0, 0.5, 0.2557], ["Rh", "1a", 0, 0, 0], ["Rh", "2g", 0, 0.5, 0.6223], ["Zn", "1b", 0.5, 0.5, 0], ["Ge", "1c", 0.5, 0.5, 0.5], ["Ge", "1d", 0, 0, 0.5], ["Ge", "2g", 0, 0.5, 0.8638]]}}, "notes_on_the_results": {"notes": ["No lower state came from starting with parallel or opposed spins."]}, "run_times": {"relaxation_and_ground_state": ["The learned potential PET-MAD, first guess at the structure, which DFT may not use (10 atoms): 12 s on 4 vCPUs (AMD EPYC).", "r²SCAN single point, 9 runs (10 atoms): from 12 s (200 k-points, light settings) to 28 s (486 k-points) on 4 vCPUs (AMD EPYC), summing to 2.9 min.", "r²SCAN single point, 3 runs (20 atoms, spin-polarised, light settings): from 16 s (100 k-points) to 26 s (128 k-points) on 16 vCPUs (AMD EPYC), summing to 62 s.", "r²SCAN relaxation (10 atoms, 196 k-points, 5 steps): 28 s on 4 vCPUs (AMD EPYC).", "r²SCAN single point with band energies (10 atoms, 256 k-points, bands at 126 k-points): 15 s on 16 vCPUs (AMD EPYC).", "Together these used 35 vCPU-minutes."]}}